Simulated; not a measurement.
{"step": "C–H → bare C + H in a nearby bond, in a cell of charge +1", "site": "a dangling bond on C, backed by three Si", "place": "0.8 Å into the 4H-SiC from interface 2, the C face, (000-1), of 4H-SiC under SiO₂", "stack": "SiO₂ on the polar faces of 4H-SiC", "series": ["H that leaves one passivated site, to end in a nearby bond (at H185, a dangling bond on C, backed by three Si) in a stack of SiO₂ on the polar faces of 4H-SiC, by the charge", "the step X–H → bare X + H in a nearby bond, in a cell of charge +1 (X is the site's own atom), at the dangling bonds in a stack of SiO₂ on the polar faces of 4H-SiC"], "model": "The clean cell has 282 atoms and is 11.1 × 11.1 Å in the plane. It repeats 15 Å of 4H-SiC and 11 Å of amorphous SiO₂, with no vacuum. In the plane the 4H-SiC has r²SCAN's lattice constant (a = 3.078 Å). The film is one small, fully bonded network of about 2.2 g/cm³, which stands in for the glass. Interface 1 has 11 Si–O bonds to the film, with one C adatom on three Si. Interface 2 has eight C–Si and three C–O bonds to the film. The cell is one of 48 networks that were annealed by switching bonds under a model of springs, with eight H atoms on chosen sorts of site. The learned potential PET-MAD relaxed the lowest, and r²SCAN chose among eight for a low energy, a clean gap, a small field in the channel and a usual density. The cell was aged until 47 anneals and pushes with PET-MAD proposed nothing that r²SCAN put 0.01 eV lower. r²SCAN then relaxed its atoms and its period. A real interface has many local structures, and this is only one.", "method": "Plane-wave PAW DFT in our DFT code, with waves that fade out about a cutoff of 510 eV and end at 561, the one k-point (¼, ¼, ¼) and 0.01 eV of Gaussian smearing. A model of springs sketched routes for this step, with its possible partners and the sides from which they meet. A learned potential followed those, and proposed 4 routes. The meta-GGA r²SCAN took a single point at each one's top, and relaxed the ends of each, with all atoms free in a fixed lattice. It ran a climbing-image nudged elastic band of five inner images on 3 of them, and the one with about the lowest top is given, with a preference for the named bonds and for low ends. The screened hybrid HSE06 then relaxed that route's ends and band again. The values in the double range-separated hybrid HISS are single points on HSE06's structures. A charge's periodic images are removed by this study's own solution of Komsa and Pasquarello's model for layered dielectrics. A band edge is the bulk's in the same functional, lined up by the potential in its layer. Every functional's start, top and end were solved with a search for lower electronic states. This is one step at one site of one model, and another mechanism can be lower. The energies have no vibrations, tunnelling or temperature.", "known_errors": "Against 10 measured activation energies of H₂'s reaction with dangling bonds and of the H's loss, with zero-point terms, HSE06 was 0.35 eV off on average (16% of their size). That missed our marks, but beat predicting no change between like cases. The others' mean misses were: HISS 0.36 eV (17%), r²SCAN 0.39 eV (18%). At the Si and Ge of a channel, its barriers counted from H₂ in the gas were on average 0.33 eV too low (21%), and its energies to free an H atom 0.48 eV too high (18%). Some of the measured barriers count from H₂ dissolved in the oxide, which could move that first error by 0.1 eV (6%) either way. Those are all in Si, SiGe, SiC or SiO₂, and no other material's, passivant's or step's energy was checked. This stack's HSE06 barrier for holes from 4H-SiC into amorphous SiO₂, at its (0001) face, is 0.64 eV (23%) under the median of 4 laboratories' measurements, which span 1.1 eV. This stack's HSE06 barrier for electrons from the valence edge of 4H-SiC into amorphous SiO₂, at its (0001) face, is 0.72 eV (12%) under one laboratory's measurement. In 162 cases drawn at random, a wider search from another seed found a top over 0.1 eV lower in r²SCAN for 11, by up to 1.05 eV (65% of its barrier). In 124 cases, VASP's r²SCAN barrier on the same structures differed by 0.01 eV on average (0.9%).", "notes": ["In HSE06, HISS and r²SCAN the start has a hole in the stack's own bands, or on atoms further from the site. Its energy then may depend on this thin cell, so no barrier or reaction energy uses it."], "conventions": "The reaction energy is the end's less the start's. Each is this route's own local minimum, with the reactants or the products side by side, and their lowest form can lie well under it. Atoms keep their numbers in the clean stack, but for added ones and the site's own H, which follow those, and z runs across the layers. Each near atom is given in one periodic image, so a bond may cross the cell's edge. An IAO charge is an atom's charge in our DFT code's intrinsic atomic orbitals. This thin cell's gap is wider than the bulk's, so it can hold a carrier on atoms that it would leave in a thick layer.", "bonds_in_HSE06": {"broken": ["C3–Si20", "C4–H283"], "formed": ["C3–H283", "Si20–H283"]}, "reverse_barrier_eV": {"HSE06": 0.82, "HISS": 1.02, "r²SCAN": 0.77}, "eV over the neutral passivated site alone and a hole at the valence edge of 4H-SiC": {"top": {"HSE06": 3.18, "HISS": 3.15, "r²SCAN": 3.42}, "end": {"HSE06": 2.36, "HISS": 2.13, "r²SCAN": 2.65}}, "paths": {"HSE06": {"distance_along_it_angstrom": [0.0, 0.57, 1.28, 1.84, 2.49, 3.15, 3.45], "uncorrected_energy_eV": [0.0, 0.32, 1.87, 3.05, 2.38, 2.25, 2.23], "lengths_angstrom": {"C3–Si20": [1.92, 1.93, 1.94, 1.97, 2.09, 2.44, 2.54], "C3–H283": [3.22, 2.75, 2.13, 1.52, 1.12, 1.13, 1.13], "C4–H283": [1.1, 1.1, 1.12, 1.52, 2.2, 2.71, 2.92], "Si18–H283": [2.42, 2.2, 1.84, 1.65, 1.91, 2.24, 2.36], "Si20–H283": [3.81, 3.32, 2.7, 2.31, 1.91, 1.7, 1.7]}}, "r²SCAN": {"distance_along_it_angstrom": [0.0, 0.55, 1.25, 1.82, 2.38, 2.97, 3.54], "uncorrected_energy_eV": [0.0, 0.29, 1.74, 3.27, 2.69, 2.56, 2.5], "lengths_angstrom": {"C3–Si18": [1.9, 1.9, 1.93, 1.97, 2.05, 1.93, 1.91], "C3–Si20": [1.92, 1.93, 1.94, 1.96, 2.04, 2.35, 2.57], "C3–H283": [3.21, 2.76, 2.12, 1.52, 1.13, 1.13, 1.13], "C4–H283": [1.1, 1.1, 1.12, 1.54, 2.13, 2.57, 2.99], "Si18–H283": [2.42, 2.2, 1.82, 1.65, 1.84, 2.17, 2.4], "Si20–H283": [3.81, 3.34, 2.72, 2.33, 2.0, 1.73, 1.68]}}}, "hydrogen's_vibrations_in_r²SCAN": {"moving_atoms_with_all_others_held": ["H283"], "harmonic_modes_per_cm": {"start": [921, 931, 2933], "top": ["1479i", 960, 1617], "end": [597, 1307, 2619]}, "zero_point_energy_to_add_eV": {"barrier": {"H": -0.137, "D": -0.097}, "reverse_barrier": {"H": -0.121, "D": -0.085}, "reaction_energy": {"H": -0.016, "D": -0.012}}}, "rates": {"about": "Estimates as (kT/h) exp(−barrier/kT), with any zero-point term above, and with no entropy or tunnelling. They are for atoms that already lie as at that end, so the supply of a reactant isn't in them. A barrier under 0.15 eV has none, nor has a path with no top between its ends, or an end that is held or that lies over a dip. The isotope ratio is from the harmonic partition functions of the modes above. An error of 0.1 eV is a factor of 18 at 125 °C, and of 6 at 400 °C.", "reverse at 125 °C": {"log10_per_second": {"HSE06": 4.1, "HISS": 1.5, "r²SCAN": 4.7}, "spread_in_decades": 3.2, "rate_over_that_with_D_for_every_moving_H": 3.0}, "reverse at 400 °C": {"log10_per_second": {"HSE06": 7.9, "HISS": 6.4, "r²SCAN": 8.3}, "spread_in_decades": 1.9, "rate_over_that_with_D_for_every_moving_H": 2.0}}, "electrons_in_HSE06": {"gap of 4H-SiC, eV": 3.13, "start": {"iao_charges": {"H283": 0.21, "C4": -0.99, "C3": -0.54, "Si18": 1.04}, "hirshfeld_spins": {"C14": 0.02, "C3": 0.02, "C133": 0.02, "C92": 0.01}}, "top": {"iao_charges": {"H283": 0.28, "C4": -0.81, "C3": -0.53, "Si18": 1.09}, "hirshfeld_spins": {"C4": 0.56}, "localised orbitals over the valence edge of 4H-SiC": [{"eV": 0.88, "spin": "down", "filling": 0.0, "largest_shares": {"C4": 0.47, "H283": 0.09}}]}, "end": {"iao_charges": {"H283": 0.14, "C4": -0.82, "C3": -0.41, "Si18": 1.03}, "hirshfeld_spins": {"C4": 0.61}, "localised orbitals over the valence edge of 4H-SiC": [{"eV": 1.68, "spin": "down", "filling": 0.0, "largest_shares": {"C4": 0.56}}]}}, "ends_in_HSE06": {"start": [{"atom": "H283", "bonds_angstrom": {"C4": 1.095}}, {"atom": "C4", "bonds_angstrom": {"H283": 1.095, "Si18": 1.86, "Si30": 1.867, "Si21": 1.872}, "bond_angles_degrees": [107.3, 108.3, 108.7, 109.6, 111.3, 111.5]}, {"atom": "C3", "bonds_angstrom": {"O256": 1.447, "Si17": 1.881, "Si18": 1.899, "Si20": 1.923}, "bond_angles_degrees": [98.9, 107.3, 111.1, 111.5, 111.8, 116.1]}, {"atom": "Si18", "bonds_angstrom": {"C33": 1.85, "C4": 1.86, "C14": 1.876, "C3": 1.899}, "bond_angles_degrees": [104.2, 109.7, 109.9, 110.4, 110.8, 111.7]}], "end": [{"atom": "H283", "bonds_angstrom": {"C3": 1.126, "Si20": 1.695}, "bond_angles_degrees": [127.6]}, {"atom": "C4", "bonds_angstrom": {"Si18": 1.834, "Si30": 1.848, "Si21": 1.849}, "bond_angles_degrees": [111.4, 114.6, 117.9]}, {"atom": "C3", "bonds_angstrom": {"H283": 1.126, "O256": 1.404, "Si17": 1.903, "Si18": 1.908}, "bond_angles_degrees": [98.0, 98.9, 99.1, 113.3, 120.1, 128.4]}, {"atom": "Si18", "bonds_angstrom": {"C4": 1.834, "C14": 1.853, "C33": 1.865, "C3": 1.908}, "bond_angles_degrees": [99.0, 104.3, 111.7, 113.1, 113.7, 115.4]}]}, "near_atoms_in_HSE06_angstrom": {"start": {"H283": [-0.69, 1.34, -0.79], "C4": [-0.67, 1.38, 0.3], "C3": [0.11, -1.61, 0.21], "Si18": [-1.08, -0.32, 0.93], "O256": [-0.14, -1.85, -1.19], "Si20": [1.9, -1.05, 0.66], "Si21": [1.04, 1.92, 0.84], "C8": [2.31, 0.72, 0.12], "O273": [1.1, 0.4, -2.45], "O271": [-2.58, -0.76, -1.13], "C14": [-2.77, -0.84, 0.3], "C33": [-1.07, -0.34, 2.78], "Si214": [-1.55, -1.65, -2.02], "Si209": [2.39, 1.04, -1.73], "Si30": [-1.97, 2.6, 0.87], "C35": [1.9, -1.06, 2.62], "Si51": [0.64, 0.17, 3.34], "Si17": [-0.25, -3.33, 0.88], "C36": [1.05, 1.9, 2.73], "C7": [3.2, -2.27, 0.0], "Si28": [-4.1, 0.42, 0.84], "Si59": [-2.37, 0.9, 3.38], "C45": [-1.95, 2.61, 2.75], "Si58": [-1.51, -2.06, 3.38], "O282": [-2.43, 2.85, -2.14], "O251": [-0.04, 3.72, -2.15], "C13": [-1.94, -3.86, 0.29], "C1": [-1.53, 4.3, 0.27], "Si198": [-1.51, 4.1, -1.6]}, "top, those over 0.1 Å from the start": {"H283": [0.0, 0.0, 0.0], "C4": [-0.63, 1.31, 0.44], "C3": [0.11, -1.51, 0.14], "Si18": [-1.23, -0.38, 1.03]}, "end, those over 0.1 Å from the start": {"H283": [0.82, -1.05, -0.15], "C4": [-0.68, 1.39, 0.43], "C3": [-0.11, -1.66, 0.04], "Si18": [-1.18, -0.32, 0.89], "O256": [-0.39, -2.05, -1.28], "Si20": [2.22, -0.98, 0.8], "O273": [1.01, 0.33, -2.36], "O271": [-2.7, -0.77, -1.15], "Si214": [-1.76, -1.67, -2.11]}}, "other_routes_in_r²SCAN": ["Its top lies 0.02 eV over the given one's.", "Its top lies 0.04 eV over the given one's."], "run_times": ["r²SCAN relaxation in our DFT code (282 atoms): 48 s on 16 vCPUs (AMD EPYC).", "r²SCAN single point with a search for lower states in our DFT code, 4 runs (282 atoms): 100 to 483 s each on 16 vCPUs (AMD EPYC, Intel Xeon).", "sketches of the reaction's routes from a model of springs: 2 s on 2 vCPUs (AMD EPYC).", "searches for saddles and their ends with a learned potential, and not DFT (282 atoms): 26 s on one shared H100.", "r²SCAN single point in our DFT code, 4 runs (282 atoms): 70 to 201 s each on 16 vCPUs (AMD EPYC, Intel Xeon, Intel Xeon 6975P-C).", "r²SCAN relaxation of a reaction's end in our DFT code, 8 runs (282 atoms): 159 to 584 s each on 16 vCPUs (AMD EPYC, AMD EPYC 9755, Intel Xeon, Intel Xeon 6975P-C).", "r²SCAN elastic band in our DFT code, 3 runs (282 atoms): 2,812 to 3,863 s each on 16 vCPUs (AMD EPYC 9755, Intel Xeon 6975P-C, Intel Xeon Platinum 8488C).", "HSE06 relaxation in our DFT code (282 atoms): 221 s on 16 vCPUs (AMD EPYC).", "HSE06 single point with a search for lower states in our DFT code (282 atoms): 29 s on one H200.", "HSE06 relaxation of a reaction's end in our DFT code, 2 runs (282 atoms): 557 to 1,511 s each on 16 vCPUs (AMD EPYC, Intel Xeon).", "HSE06 elastic band in our DFT code (282 atoms): 7,784 s on 32 vCPUs (Intel Xeon).", "HSE06 single point with a search for lower states in our DFT code, 3 runs (282 atoms): 35 to 38 s each on one H100.", "HISS single point with a search for lower states in our DFT code, 3 runs (282 atoms): 45 to 48 s each on one H100.", "HISS single point with a search for lower states in our DFT code (282 atoms): 53 s on one H200.", "r²SCAN displacements of hydrogen in our DFT code, 3 runs (282 atoms): 227 to 390 s each on 16 vCPUs (AMD EPYC, Intel Xeon)."]}